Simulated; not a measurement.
{"formula": "ZnS", "space_group": "F-43m", "property": "a dopant's or impurity's charge states, levels and formation energy", "of": {"defect": "interstitial N"}, "series": ["Guests between the atoms in ZnS (F-43m)", "N between the atoms in different crystals"], "results": {"r²SCAN": {"method": {"name": "r²SCAN supercell at one k-point, searched from several starting structures in PBEsol, corrected for its size, and set against HSE06's band edges, with the energies of the states that are stable or nearly so from a larger supercell of 128 atoms", "program": "VASP 6.6.1 for the supercells and the alignment of the band edges, and our DFT code for the host's permittivities, gap in HSE06 and competing phases, with our own scripts for the search, the relaxations and the size correction", "known_error": "As it's run here, against 10 measured levels of interstitials (all in Si or Ge), this method was 0.08 eV off on average, or 7% of the gap (18% at worst), where guessing mid-gap is 27% off. Any that it didn't find in the gap (2) count as at its edge. That passed our mark. The tests of the method as it's run here weren't blind: the calculation, and our rules for which values count, were refined after results on those cases had been seen, though nothing was fitted to them. Formation energies were checked only for 8 interstitial 3d metals in Si, and were 0.43 eV (16%) from measured ones on average, and mostly too low.", "formation_energies": "They are VASP's, all raised by 0.14 eV, which is our DFT code's difference from it on single points at a charge of 0, each with its own elements. That is because VASP's PAW files here are lighter."}, "values": {"host_band_gap_in_HSE06_eV": 3.38, "stable_charges": [1, 0, -1], "transition_levels": [{"charges": "+1/0", "above_valence_band_eV": 1.2, "below_conduction_band_eV": 2.17}, {"charges": "0/-1", "above_valence_band_eV": 2.38, "below_conduction_band_eV": 1.0}], "formation_energy_with_fermi_level_at_valence_band_top_eV": {"+3": 4.43, "+2": 3.79, "+1": 3.57, "0": 4.77, "-1": 7.15, "-2": 11.02, "-3": 14.62}, "formation_energy_with_fermi_level_in_mid_gap_eV": 4.77, "growth_for_these_energies": {"favours_the_defect": "most", "chemical_potentials_from_elements_at_0_K_eV": {"N": -1.03}, "in_equilibrium_with": ["N₂ gas at 1000 K and 1 bar"]}, "unpaired_electrons": {"+1": 2, "0": 1, "-1": 0}}, "bader_charges": {"method": "Bader's partition of r²SCAN's density in our DFT code, on VASP's structures and spins, in units of e. They are usually much smaller than formal charges.", "by_the_cell's_charge": {"+1": {"guest": -1.24, "nearest_neighbours": [{"element": "S", "count": 1, "mean_charge": 0.51, "in_the_perfect_crystal": -0.97}]}, "0": {"guest": -1.2, "nearest_neighbours": [{"element": "Zn", "count": 2, "mean_charge": 1.04, "in_the_perfect_crystal": 0.97}, {"element": "S", "count": 1, "mean_charge": 0.02, "in_the_perfect_crystal": -0.97}]}, "−1": {"guest": -1.36, "nearest_neighbours": [{"element": "Zn", "count": 2, "mean_charge": 1.03, "in_the_perfect_crystal": 0.97}, {"element": "S", "count": 1, "mean_charge": -0.25, "in_the_perfect_crystal": -0.97}]}}}, "second_code": {"method": "Our DFT code repeated the stable states in r²SCAN as single points on VASP's structures and spins, with its own PAW files and its own energies of the elements. It then searched each for a lower electronic state, with the spin free and the atoms held. The structures, the band edges, any change in a larger supercell and any hydrogen-like estimate are taken from the first calculation, so those aren't checked.", "levels_above_valence_band": {"(+1/0)": {"VASP_eV": 1.2, "dft_eV": 1.19, "difference_as_percent_of_the_gap": -0.4}, "(0/−1)": {"VASP_eV": 2.38, "dft_eV": 2.34, "difference_as_percent_of_the_gap": -1.2}}, "formation_energy_from_the_elements_in_mid_gap": {"VASP_eV": 3.6, "dft_eV": 3.74, "difference_as_percent": 3.9}, "search_by_charge": {"+1": "It found no state more than 0.05 eV lower.", "0": "It found no state more than 0.05 eV lower.", "−1": "It found no state more than 0.05 eV lower."}}, "g0w0": {"method": "Our DFT code ran G₀W₀ from r²SCAN, without spin–orbit coupling, on the host's own cell, with a k-mesh of 4×4×4, and on the defect's closed shells, with the supercell's 54 sites and one k-point. A closed shell's quasiparticle gives the level with the atoms held, and our own code corrects that for the cell's size, taking its charge as a point. VASP's energy of the relaxation that follows is added where an electron leaves, and subtracted where one arrives. A level that takes several electrons at once is the mean of its steps. These levels weren't converged in the cell's size or checked against measurements, and a d or f level can depend strongly on the functional from which G₀W₀ starts.", "host's_gap_eV": 3.77, "levels": {"(0/−1)": {"r²SCAN's_level_as_percent_of_HSE06's_gap": 70, "G₀W₀'s_level_above_its_valence_band_eV": 2.73, "as_percent_of_its_gap": 73, "steps": [{"from_charge": -1, "to_charge": 0, "G₀W₀'s_level_with_the_atoms_held_eV": 2.28, "r²SCAN's_relaxation_energy_eV": 0.51, "change_in_a_larger_supercell_eV": -0.06}]}}}}, "HSE06": {"method": {"name": "HSE06 supercell at one k-point, with the atoms relaxed from where r²SCAN left them after a search in PBEsol, and corrected for its size, with r²SCAN's changes of energy in a larger supercell of 128 atoms", "program": "Our DFT code, after the semilocal runs in VASP 6.6.1, with our own scripts for the search, the relaxations and the size correction", "known_error": "As it's run here, against 9 measured levels of interstitials (all in Si or Ge), this method was 0.13 eV off on average, or 12% of the gap (28% at worst), where guessing mid-gap is 26% off. Any that it didn't find in the gap (2) count as at its edge. That missed our pass mark, since it lacked over a fifth of the levels. It gave no value for 1 more. The tests of the method as it's run here weren't blind: the calculation, and our rules for which values count, were refined after results on those cases had been seen, though nothing was fitted to them."}, "values": {"host_band_gap_eV": 3.38, "stable_charges": [1, 0, -1], "transition_levels": [{"charges": "+1/0", "above_valence_band_eV": 1.12, "below_conduction_band_eV": 2.26}, {"charges": "0/-1", "above_valence_band_eV": 2.37, "below_conduction_band_eV": 1.01}]}}, "DD-RSH-CAM": {"method": {"name": "DD-RSH-CAM supercell at one k-point, with the atoms relaxed from where r²SCAN left them after a search in PBEsol, and corrected for its size, with r²SCAN's changes of energy in a larger supercell of 128 atoms", "program": "Our DFT code, after the semilocal runs in VASP 6.6.1, with our own scripts for the search, the relaxations and the size correction", "known_error": "As it's run here, against 9 measured levels of interstitials (all in Si or Ge), this method was 0.23 eV off on average, or 20% of the gap (54% at worst), and mostly too high, where guessing mid-gap is 26% off. Any that it didn't find in the gap (2) count as at its edge. That missed our pass mark, since it lacked over a fifth of the levels. It gave no value for 1 more. The tests of the method as it's run here weren't blind: the calculation, and our rules for which values count, were refined after results on those cases had been seen, though nothing was fitted to them."}, "values": {"host_band_gap_eV": 4.09, "stable_charges": [1, 0, -1], "transition_levels": [{"charges": "+1/0", "above_valence_band_eV": 1.58, "below_conduction_band_eV": 2.52}, {"charges": "0/-1", "above_valence_band_eV": 2.96, "below_conduction_band_eV": 1.13}], "capture_of_a_carrier": {"charge_before": 1, "captures": "electron", "zero_phonon_line_eV": 2.52, "relaxation_energy_eV": 0.82, "mean_phonon_energy_meV": 70, "huang_rhys_factor": null, "classical_barrier_to_nonradiative_capture_eV": 0.87, "emission_peak_if_radiative_eV": 1.69, "emission_width_at_300_K_eV": 0.6}}}}, "formation_energy_from_the_elements_in_mid_gap": {"about": "The guest comes from its element at 0 K, and any atom that it replaces returns to its own, so no compound limits their chemical potentials. The Fermi level is in the middle of HSE06's gap, and each method has its own lowest charge there. The elements have r²SCAN's structures and magnetic orders in each method, but for weak moments and moves worth under 0.05 eV, and any change that r²SCAN found in a larger supercell is added in each. Unless it's noted otherwise, the r²SCAN and rev-vdW-DF2 values are VASP's, shifted by our DFT code's difference from it on single points in r²SCAN. The HSE06 value comes from the same code and supercells as its levels, with no dispersion forces. The rev-vdW-DF2 value comes from single points in VASP on r²SCAN's structures and spins, at each charge within 0.5 eV of the lowest in r²SCAN. HSE06's and rev-vdW-DF2's formation energies haven't been checked against measurements.", "r²SCAN": {"program": "VASP, shifted towards our DFT code", "charge": 0, "energy_eV": 3.74}, "HSE06": {"program": "our DFT code", "charge": 0, "energy_eV": 4.01, "by_charge_with_fermi_level_at_valence_band_top_eV": {"+1": 2.89, "0": 4.01, "−1": 6.38}}, "rev-vdW-DF2": {"program": "VASP, shifted towards our DFT code", "charge": 0, "energy_eV": 3.67}, "agreement": {"on_the_sign": "they agree", "spread_eV": 0.34, "spread_as_percent_of_the_mean_size": 9}}, "explaining_quantities": {"about": "These are for the first supercell, and the charges that came out stable, except those whose energy is only an estimate. Each functional relaxes from the last one's structure, and stops once it's predicted to gain under 8 meV more (16 in r²SCAN, after its first step), so distances may be a few hundredths of an Å off its own minimum, or still the last one's. One k-point can split bonds that should be equal, by as much as 6% for a soft centre in a narrow gap, and so a splitting of that size doesn't show a real distortion. A guest's move off its site may be false too. Orbitals are Kohn–Sham ones at the supercell's one k-point, which misses the band edges, and count from that functional's own valence-band top with no correction for the cell's charge, so they aren't transition levels. The nearest atoms needn't all be bonded.", "host_band_edges_on_r²SCAN's_structure_with_the_mean_potentials_aligned": {"r²SCAN": {"valence_band_top_eV": 0.0, "conduction_band_bottom_eV": 2.71}, "HSE06": {"valence_band_top_eV": -0.45, "conduction_band_bottom_eV": 2.92}}, "host_static_permittivity_in_r²SCAN_principal_values": [8.5, 8.5, 8.5], "r²SCAN": {"moments_and_shares": "within VASP's atomic spheres", "by_charge": {"+1": {"nearest_atoms_Å": {"S": [1.57, 3.28], "Zn": [2.04, 2.1]}, "largest_move_of_a_host_atom_Å": 0.72, "the_cell's_moment_μB": 2, "moment_on_the_guest_μB": 0.67, "highest_filled_orbital": {"eV": -0.15, "percent_on_the_guest": 0}, "lowest_empty_orbital": {"eV": 1.06, "percent_on_the_guest": 26}}, "0": {"nearest_atoms_Å": {"S": [1.66], "Zn": [1.94, 1.99, 3.08]}, "largest_move_of_a_host_atom_Å": 0.87, "the_cell's_moment_μB": 1, "moment_on_the_guest_μB": 0.48, "highest_filled_orbital": {"eV": 0.84, "percent_on_the_guest": 24}, "lowest_empty_orbital": {"eV": 1.86, "percent_on_the_guest": 54}}, "-1": {"nearest_atoms_Å": {"S": [1.7], "Zn": [1.87, 1.91, 2.91]}, "largest_move_of_a_host_atom_Å": 0.81, "the_cell's_moment_μB": 0, "highest_filled_orbital": {"eV": 1.73, "percent_on_the_guest": 52}, "lowest_empty_orbital": {"eV": 3.68, "percent_on_the_guest": 0}}}}, "HSE06": {"moments_and_shares": "Hirshfeld's and Voronoi's, in our DFT code", "by_charge": {"+1": {"nearest_atoms_Å": {"S": [1.57, 3.29], "Zn": [2.05, 2.11]}, "largest_move_of_a_host_atom_Å": 0.72, "the_cell's_moment_μB": 2, "moment_on_the_guest_μB": 0.82, "highest_filled_orbital": {"eV": -0.19, "percent_on_the_guest": 0}, "lowest_empty_orbital": {"eV": 1.84, "percent_on_the_guest": 24}}, "0": {"nearest_atoms_Å": {"S": [1.65], "Zn": [1.95, 2.0, 3.09]}, "largest_move_of_a_host_atom_Å": 0.86, "the_cell's_moment_μB": 1, "moment_on_the_guest_μB": 0.6, "highest_filled_orbital": {"eV": 0.81, "percent_on_the_guest": 23}, "lowest_empty_orbital": {"eV": 2.68, "percent_on_the_guest": 54}}, "-1": {"nearest_atoms_Å": {"S": [1.69], "Zn": [1.87, 1.91, 2.92]}, "largest_move_of_a_host_atom_Å": 0.82, "the_cell's_moment_μB": 0, "highest_filled_orbital": {"eV": 1.7, "percent_on_the_guest": 50}, "lowest_empty_orbital": {"eV": 4.4, "percent_on_the_guest": 0}}}}, "DD-RSH-CAM": {"moments_and_shares": "Hirshfeld's and Voronoi's, in our DFT code", "by_charge": {"+1": {"nearest_atoms_Å": {"S": [1.55, 3.29], "Zn": [2.08, 2.12]}, "largest_move_of_a_host_atom_Å": 0.71, "the_cell's_moment_μB": 2, "moment_on_the_guest_μB": 0.88, "highest_filled_orbital": {"eV": -0.2, "percent_on_the_guest": 0}, "lowest_empty_orbital": {"eV": 2.73, "percent_on_the_guest": 24}}, "0": {"nearest_atoms_Å": {"S": [1.65], "Zn": [1.95, 2.0, 3.1]}, "largest_move_of_a_host_atom_Å": 0.85, "the_cell's_moment_μB": 1, "moment_on_the_guest_μB": 0.66, "highest_filled_orbital": {"eV": 0.92, "percent_on_the_guest": 23}, "lowest_empty_orbital": {"eV": 3.72, "percent_on_the_guest": 55}}, "-1": {"nearest_atoms_Å": {"S": [1.68], "Zn": [1.87, 1.91, 2.89]}, "largest_move_of_a_host_atom_Å": 0.82, "the_cell's_moment_μB": 0, "highest_filled_orbital": {"eV": 1.83, "percent_on_the_guest": 48}, "lowest_empty_orbital": {"eV": 5.16, "percent_on_the_guest": 0}}}}}, "structure": {"host": {"relaxed_in": "r²SCAN", "relaxed_by": "our DFT code", "cell": {"a": 5.39}, "sites": [["Zn", "4a", 0, 0, 0], ["S", "4c", 0.25, 0.25, 0.25]], "starting_structure": "a measured one from the Crystallography Open Database"}, "defect_in_r²SCAN": {"supercell_vectors_Å": [[-8.085, 0.0, 8.085], [0.0, 8.085, 8.085], [-8.085, 8.085, 0.0]], "the_16_nearest_atoms_from_the_guest_by_charge_Å": {"+1": [["S", -0.15, -1.56, 0.12], ["Zn", 1.34, 0.71, -1.36], ["Zn", -1.4, 0.73, 1.38], ["S", 2.69, 1.88, 0.06], ["S", -0.09, 1.88, -2.71], ["S", 0.02, 1.88, 2.74], ["S", -2.76, 1.88, -0.04], ["Zn", 1.55, -2.49, 1.6], ["Zn", -1.63, -2.48, -1.58], ["S", 2.6, -0.82, -2.63], ["Zn", 1.34, 3.26, 1.38], ["Zn", -1.41, 3.26, -1.36], ["S", -2.67, -0.81, 2.65], ["S", 2.66, -0.86, 2.71], ["S", -2.74, -0.86, -2.69], ["Zn", 4.02, 0.49, 1.36]], "0": [["S", 1.57, -0.16, -0.52], ["Zn", -0.59, 1.4, 1.22], ["Zn", -0.77, -1.26, -1.34], ["Zn", 2.44, -1.35, 1.31], ["S", -1.89, 0.07, 2.62], ["S", -1.95, -2.68, -0.01], ["Zn", 2.45, 1.68, -1.54], ["S", -1.85, 2.79, -0.13], ["S", -1.89, 0.13, -2.8], ["S", 0.88, -2.55, 2.55], ["Zn", -3.27, -1.27, 1.31], ["S", 0.82, 2.73, 2.54], ["S", 0.74, -2.58, -2.74], ["Zn", -3.24, 1.48, -1.46], ["S", 0.89, 2.82, -2.79], ["Zn", -0.49, -1.23, 3.93]], "-1": [["S", 1.55, -0.04, -0.7], ["Zn", -0.53, 1.49, 1.01], ["Zn", -0.8, -0.99, -1.43], ["Zn", 2.48, -1.16, 1.01], ["S", -1.9, 0.2, 2.42], ["S", -1.97, -2.58, -0.25], ["Zn", 2.37, 1.72, -1.76], ["S", -1.79, 2.92, -0.35], ["S", 0.94, -2.41, 2.29], ["S", -1.85, 0.26, -3.05], ["Zn", -3.23, -1.14, 1.09], ["S", 0.84, 2.88, 2.33], ["Zn", -0.45, -1.1, 3.65], ["S", 0.76, -2.44, -2.93], ["Zn", -0.45, -3.78, 1.01], ["Zn", -3.18, 1.62, -1.69]]}}}, "notes": {"on all the methods": ["Charges from +3 to −3 were calculated, in a supercell of 54 atoms whose images lie 11.4 Å apart. There, at one mean-value k-point, away from Γ, VASP relaxed 178 defect structures with PBEsol, and then, with r²SCAN, the best at each charge that the defect held. A relaxation stops, often at its first step in the second functional, once it is predicted to gain under 4 meV more in the first or 8 meV in the second (16 after its first step), and that gain is counted. One that runs out of steps may have up to 50 meV left. The size correction (after Kumagai and Oba) uses a static permittivity of 8.5. Of the structures in PBEsol, 120 began from random places, at charges of +2, +1, 0, −1 and −2, and 19 of these came to no usable end. An earlier best structure at each such charge was also relaxed further in PBEsol, towards a tolerance of 0.2 meV. Where PBEsol left other forms near the best there, the lowest few were relaxed in r²SCAN too. Last, ten in PBEsol began from the best structure of a nearby charge. That stage, with its finds carried to nearby charges, lowered the first supercell's own state by 0.20 eV at +2.", "Only its likeliest places and some random ones were calculated, so a lower one may have been missed.", "A guest that takes a host atom's site, and leaves that atom between the others, can count as this defect too, but the search often misses such forms. The values aren't compared with those of the two as separate defects, which may cost less.", "Only the nearest neighbours are listed, so longer bonds may be left out.", "Every value leaves out spin–orbit coupling, which in r²SCAN narrows the host's gap by 0.02 eV (1%).", "The host was relaxed with its symmetry kept. On a coarser k-mesh that both codes took, VASP's gap with the supercell's PAW files differs from our DFT code's in HSE06 by −0.023 eV (−0.7%), and in DD-RSH-CAM by −0.018 eV (−0.4%).", "DD-RSH-CAM's share of exact exchange comes from the electronic permittivity in r²SCAN, and wasn't made self-consistent. Fitted to the screening in the random-phase approximation on r²SCAN's bands, its inverse range is 1.30 Å⁻¹.", "The search can still miss a lower structure. In 91 settled defects of a random sample, twelve further random starting structures at each charge that they held lowered the least energy at some Fermi level by over 0.1 eV in 11, in r²SCAN's first supercell. The median of those falls was 0.4 eV (17% of the gap), and the largest 1.9 eV. Counting unstable charges too, 27 of 424 states fell by over 0.1 eV. This record's search had one more round than was tested there, and how often that still misses a structure wasn't measured.", "At a charge of +2, the search's last stage replaced its earlier state, for a gain of under 0.5 eV. That earlier state could still be the lower in a larger supercell or a hybrid.", "To scale any error here, 0.1 eV is 3% of this crystal's gap in HSE06. The tests and other runs of ours that the methods' notes cite mostly used earlier builds of the programs."], "on r²SCAN": ["Aligned by the mean electrostatic potential, HSE06's valence-band top lies 0.45 eV below r²SCAN's, and its conduction-band bottom 0.21 eV above r²SCAN's, whose gap is 2.71 eV with the supercell's settings. Unless it is said below, a deep level stays put while those edges move, so its depth changes by that edge's shift.", "With r²SCAN, VASP also relaxed the states that are stable or nearly so in a larger supercell, of 128 atoms whose images lie 15.2 Å apart, and corrected them likewise. That changed their energies by −0.04 eV at +1, −0.02 eV at 0 and −0.08 eV at −1. One more state was run in that cell, but at a charge of +2, a carrier that was held in the first cell didn't stay localised there by our test, which can be too strict, so its energy is less sure. The results include those changes, while the structures and the relaxation that follows a capture are the first cell's. Any other charge takes the change of the nearest one that was repeated. Counting from the valence-band top, the first cell alone gave (+1/0) at 1.19 eV; (0/−1) at 2.44 eV.", "At a charge of −1, it has 1 S at 1.70 Å and 2 Zn at 1.87 to 1.91 Å, and one S atom has moved 0.8 Å away from it. At a charge of 0, with one unpaired electron and 70% of the atoms' spin on one N, it has 1 S at 1.66 Å and 2 Zn at 1.94 to 1.99 Å, and one S atom has moved 0.9 Å away from it.", "At a charge of −3 it or the atoms near it can rearrange, but the best such structure that was found misses being stable by 0.72 eV where it comes nearest: it has 4 Zn at 1.93 Å.", "From its element at 0 K, whatever else that would form, it costs 1.03 eV less.", "Of that relaxation, 0.14 eV is the correction for the cell's size, mostly for the ions' polarisation beyond it. The motion and its forces are only those within the cell. By the forces that set off that motion, the phonons' mean energy is 61 meV. That makes the band 0.46 eV wide at half its height in the cold, and 0.50 eV at 300 K. The two states' parabolas cross 1.0 eV up, which is the classical barrier to capture without light. Any error in HSE06's gap passes into these energies. Stiff modes rule the phonons' mean energy, and far softer ones the atoms' motion, so that Huang–Rhys factor can't be trusted. In our tests of an earlier version of this method in GaN, emission peaks were 0.15 to 0.9 eV too low, or 4 to 26% of its gap.", "N₂ is taken as no richer than at 1000 K and 1 bar, and all else is at 0 K.", "The size correction reaches 2.0 eV in the first supercell, so the energy at a charge of +3 and −3 is less sure. HSE06 often makes so wide a gap too narrow, by a few tenths of an eV or, in the widest, by over 2 eV, so levels may lie further from one edge or both than is given, and one just inside the true gap may be missed. The edges' error also passes into the formation energies of charged states, and of those with a shallow or localised carrier.", "The chemical potentials rest on energies at 0 K in r²SCAN, by our DFT code, of the elements, the host and any competing phases, each relaxed within its symmetry and searched for lower magnetic states in small cells. Those phases were picked from lists of known and predicted crystals by earlier calculations and learned potentials' estimates, so one may have been missed. Unmeasured cells that seem to be only the host with a little of the guest weren't counted."], "on HSE06": ["Our DFT code then relaxed the perfect cell and seven of the defect's structures in HSE06, on the same lattice. The perfect cell's atoms hardly moved. The valence-band top is the perfect cell's highest level, moved by HSE06's step from its k-point to the true top, and the gap of 3.4 eV is HSE06's by our DFT code.", "At each structure's end our DFT code searched for a lower electronic state, with the net spin free. The atoms were held in that search, so it can miss a state that is lower only once they have moved. For the states that count it found none more than 0.03 eV lower.", "With r²SCAN, VASP also relaxed the states that are stable or nearly so in a larger supercell, of 128 atoms whose images lie 15.2 Å apart, and corrected them likewise. That changed their energies by −0.04 eV at +1, −0.02 eV at 0 and −0.08 eV at −1. One more state was run in that cell, but at a charge of +2, a carrier that was held in the first cell didn't stay localised there by our test, which can be too strict, so its energy is less sure. HSE06 wasn't run in that cell, and its energies at those charges are given the same changes. Any other charge takes the change of the nearest one that was repeated.", "Counting from the valence-band top, the study from r²SCAN's energies, in the same gap, has (+1/0) at 1.20 eV; (0/−1) at 2.38 eV.", "At a charge of −1, it has 1 S at 1.69 Å and 2 Zn at 1.87 to 1.91 Å, and one S atom has moved 0.8 Å away from it. At a charge of 0, with one unpaired electron and 60% of the atoms' spin on one N, it has 1 S at 1.65 Å and 2 Zn at 1.95 to 2.00 Å, and one S atom has moved 0.9 Å away from it.", "The defect's own relaxation in HSE06 gained 0.06 eV at +3, 0.09 eV at +2, 0.02 eV at +1, 0.01 eV at 0, 0.01 eV at −1, 0.01 eV at −2 and 0.01 eV at −3.", "Of that relaxation, 0.15 eV is the correction for the cell's size, mostly for the ions' polarisation beyond it. The motion and its forces are only those within the cell. By the forces that set off that motion, the phonons' mean energy is 64 meV. That makes the band 0.49 eV wide at half its height in the cold, and 0.53 eV at 300 K. The two states' parabolas cross 0.91 eV up, which is the classical barrier to capture without light. Any error in HSE06's gap passes into these energies. Stiff modes rule the phonons' mean energy, and far softer ones the atoms' motion, so that Huang–Rhys factor can't be trusted. This hybrid's light, as it's calculated here, wasn't checked against measurement.", "HSE06 often makes so wide a gap too narrow, by a few tenths of an eV or, in the widest, by over 2 eV, so levels may lie further from one edge or both than is given, and one just inside the true gap may be missed.", "The search can miss holes that are trapped on separate anions, and the hybrid was given a further start for them only where its notes say so, on one choice of atoms. So a state with several holes may lie lower than any here, by some tenths of an eV or more, which would move or add levels on the valence band's side."], "on DD-RSH-CAM": ["Our DFT code then relaxed the perfect cell and seven of the defect's structures in DD-RSH-CAM, on the same lattice. The perfect cell's atoms hardly moved. The valence-band top is the perfect cell's highest level, moved by DD-RSH-CAM's step from its k-point to the true top, and the gap of 4.1 eV is DD-RSH-CAM's by our DFT code. DD-RSH-CAM's share of exact exchange falls from 100% at short range to 18% at long range, which is the inverse of the crystal's electronic permittivity, and is half way between at 0.4 Å.", "At each structure's end our DFT code searched for a lower electronic state, with the net spin free. The atoms were held in that search, so it can miss a state that is lower only once they have moved. For the states that count it found none more than 0.03 eV lower.", "With r²SCAN, VASP also relaxed the states that are stable or nearly so in a larger supercell, of 128 atoms whose images lie 15.2 Å apart, and corrected them likewise. That changed their energies by −0.04 eV at +1, −0.02 eV at 0 and −0.08 eV at −1. One more state was run in that cell, but at a charge of +2, a carrier that was held in the first cell didn't stay localised there by our test, which can be too strict, so its energy is less sure. DD-RSH-CAM wasn't run in that cell, and its energies at those charges are given the same changes. Any other charge takes the change of the nearest one that was repeated.", "Counting from the valence-band top, the study from r²SCAN's energies, in HSE06's gap of 3.4 eV, has (+1/0) at 1.20 eV; (0/−1) at 2.38 eV.", "At a charge of −1, it has 1 S at 1.68 Å and 2 Zn at 1.87 to 1.91 Å, and one S atom has moved 0.8 Å away from it. At a charge of 0, with one unpaired electron and 66% of the atoms' spin on one N, it has 1 S at 1.65 Å and 2 Zn at 1.95 to 2.00 Å, and one S atom has moved 0.9 Å away from it. At a charge of +1, with two unpaired electrons and 79% of the atoms' spin on one N and one S, it has 1 S at 1.55 Å, and one S atom has moved 0.7 Å away from it.", "At a charge of −3 it can rearrange, but the best such structure that was found misses being stable by 0.44 eV where it comes nearest: it has 4 Zn at 1.92 Å.", "The defect's own relaxation in DD-RSH-CAM gained 0.14 eV at +3, 0.15 eV at +2, 0.03 eV at +1, 0.02 eV at 0, 0.03 eV at −1, 0.11 eV at −2 and 0.02 eV at −3.", "At a charge of +1 the defect can capture an electron from the conduction-band bottom, which frees 2.52 eV. The atoms then move, by 4.1 amu^½ Å in mass-weighted distance, and give 0.82 eV to phonons, so the emission peaks at 1.69 eV. Of that relaxation, 0.15 eV is the correction for the cell's size, mostly for the ions' polarisation beyond it. The motion and its forces are only those within the cell. By the forces that set off that motion, the phonons' mean energy is 70 meV. That makes the band 0.56 eV wide at half its height in the cold, and 0.60 eV at 300 K. The two states' parabolas cross 0.87 eV up, which is the classical barrier to capture without light. Any error in DD-RSH-CAM's gap passes into these energies. Stiff modes rule the phonons' mean energy, and far softer ones the atoms' motion, so that Huang–Rhys factor can't be trusted. This hybrid's light, as it's calculated here, wasn't checked against measurement.", "The search can miss holes that are trapped on separate anions, and the hybrid was given a further start for them only where its notes say so, on one choice of atoms. So a state with several holes may lie lower than any here, by some tenths of an eV or more, which would move or add levels on the valence band's side."]}, "run_times": ["HSE06 single point, with a search for lower states, in our DFT code, 2 runs (54 to 55 atoms): 187 to 531 s each on 8 vCPUs (AMD EPYC).", "HSE06 relaxation, with a search for lower states, in our DFT code, 9 runs (54 to 55 atoms): 105 to 652 s each on 8 vCPUs (AMD EPYC, Intel Xeon).", "HSE06 band edges of the host in our DFT code (2 atoms): 7 s on 16 vCPUs (AMD EPYC).", "DD-RSH-CAM single point, with a search for lower states, in our DFT code, 2 runs (54 to 55 atoms): 266 to 1,269 s each on 8 vCPUs (AMD EPYC).", "DD-RSH-CAM relaxation, with a search for lower states, in our DFT code, 9 runs (54 to 55 atoms): 190 to 2,231 s each on 8 vCPUs (AMD EPYC, Intel Xeon).", "DD-RSH-CAM band edges of the host in our DFT code (2 atoms): 10 s on 16 vCPUs (AMD EPYC).", "HSE06 single point of a reference in our DFT code (2 atoms): 8 s on 8 vCPUs (AMD EPYC).", "r²SCAN single point, with a search for lower states, in our DFT code, 4 runs (54 to 55 atoms): 32 to 88 s each on 8 vCPUs (AMD EPYC, Intel Xeon).", "r²SCAN single point of a reference in our DFT code (2 atoms): 3 s on 8 vCPUs (AMD EPYC).", "G₀W₀ of the host in our DFT code (2 atoms): 6 s on 16 vCPUs (AMD EPYC).", "G₀W₀ of a doped supercell in our DFT code (55 atoms): 57 s on 16 vCPUs (AMD EPYC)."]}